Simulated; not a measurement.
{"formula": "SrMgAl", "space_group": "C2/m", "property": "plasma frequency and Fermi velocity", "method": {"name": "r²SCAN", "program": "The DFT code and BoltzTraP2 26.3.1", "known_error": "In our tests on 28 metals, its plasma frequencies missed the measured ones by 13% in the median and were mostly too high, most of all in the magnets Fe and FeSn, at 1.7 and 2.6 times the measured."}, "notes": ["BoltzTraP2 interpolated the bands from 328 irreducible k-points. The sums over the Fermi surface are at 300 K, without spin–orbit coupling. The plasma frequency is Drude's, unscreened. All electrons are taken to have one mean free path λ, which isn't calculated. Correlations that make electrons heavier are left out."], "structure": {"cell": {"a": 11.772, "b": 4.954, "c": 8.137, "beta": 132.91}, "sites": [["Sr", "4i", 0.0564, 0, 0.3067], ["Mg", "4i", 0.3211, 0, 0.9078], ["Al", "4i", 0.3519, 0, 0.3058]], "relaxed_in": "r²SCAN", "starting_structure": "a calculated one from the Alexandria database"}, "values": {"plasma_frequency_eV": 3.38, "rms_fermi_velocity_1e5_m_per_s": 4.5, "resistivity_times_mean_free_path_1e-16_ohm_m2": 21.5, "lowest_plasma_frequency_eV": 2.48, "highest_plasma_frequency_eV": 3.82, "resistivity_times_mean_free_path_along_best_axis_1e-16_ohm_m2": 17.4, "resistivity_times_mean_free_path_along_worst_axis_1e-16_ohm_m2": 35.4}, "ground_state": {"method": "r²SCAN", "program": "dft", "energy_above_hull_meV_per_atom": 39, "magnetic_order": "none"}, "notes_on_the_results": {"notes": ["The plasma frequency is 3.82 eV at 13° from the normal to the ab plane, 3.68 along b and 2.48 at 13° from a, with a root mean square of 3.38. On their own k-mesh, these sums have 0.62 states per eV and atom at the Fermi level.", "The resistivity times λ is 17.4 × 10⁻¹⁶ Ω m² at 14° from the normal to the ab plane, 18.5 along b and 35.4 at 14° from a, with a harmonic mean of 21.5."]}, "run_times": {"this_property": ["r²SCAN single point with band energies, 3 runs (6 atoms, 256 k-points): from 5 s (bands at 328 k-points) to 9 s (bands at 137 k-points) on 16 vCPUs, summing to 21 s.", "BoltzTraP2, band interpolation and Boltzmann transport, 2 runs (6 atoms, 3 bands): 4 s (137 irreducible k-points) and 4 s (328 irreducible k-points) on 4 vCPUs (AMD EPYC).", "Together these used 6.1 vCPU-minutes."]}}